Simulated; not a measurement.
{"series": "Ions by the loss of Cl from MoClₙ(PMe3), in the gas", "what_changes": "the number of Cl ligands, n", "about": "These values are gathered from the members' own records, and the series may have further members that aren't given here. A pair of members is compared in the methods that have both. The methods disagree on it if two put it in opposite orders, each by more than any stated margin, and it's otherwise too close to tell if one is within that margin. Signs are counted likewise. A percentage is null where the mean size is within the margin. Agreement between methods doesn't show that they're right.", "quantities": [{"quantity": "the threshold at 0 K of dissociative attachment, with the electron on what is lost, in eV", "methods_and_checks": ["A threshold is the least energy that an electron has to bring for the parts at rest, with no barrier or resonance calculated, and a negative one means that the step gives out energy. Single points in PySCF, in a triple-zeta basis with diffuse functions (quadruple zeta for CCSD(T)), on ωB97X-D3(BJ) structures, with a shared spin–orbit shift and, unless the value is vertical, zero-point energy. A member may never have been made. Each ion has the lowest form that any start reached. Other isomers weren't searched for, and may lie lower. Thresholds of attachment aren't checked against measurements."], "members": [{"member": "e⁻ + MoCl(PMe3) → Mo(PMe3) + Cl⁻", "note": "The quintet of Mo(PMe3) lies too close to its septet to be sure of its spin.", "ωB97M-V": 1.47, "PBE0-D3(BJ)": 1.48, "r²SCAN-D4": 1.45, "B2GP-PLYP-D3(BJ)": 1.58, "CCSD(T)": 1.49}, {"member": "e⁻ + MoCl2(PMe3) → MoCl(PMe3) + Cl⁻", "ωB97M-V": 0.54, "PBE0-D3(BJ)": 0.53, "r²SCAN-D4": 0.49, "B2GP-PLYP-D3(BJ)": 0.59, "CCSD(T)": 0.48}, {"member": "e⁻ + MoCl3(PMe3) → MoCl2(PMe3) + Cl⁻", "note": "The doublet of MoCl3(PMe3) lies too close to its quartet to be sure of its spin.", "ωB97M-V": 0.01, "PBE0-D3(BJ)": 0.09, "r²SCAN-D4": 0.19, "B2GP-PLYP-D3(BJ)": 0.17}, {"member": "e⁻ + MoCl4(PMe3) → MoCl3(PMe3) + Cl⁻", "note": "The doublet of MoCl3(PMe3) lies too close to its quartet to be sure of its spin.", "ωB97M-V": -0.29, "PBE0-D3(BJ)": -0.13, "r²SCAN-D4": -0.05, "B2GP-PLYP-D3(BJ)": -0.04}], "agreement": {"margin": 0.05, "all methods": {"on_each_member's_sign": {"agree": 2, "disagree": 0, "too_close_to_tell": 2}, "on_each_pair's_order": {"agree": 6, "disagree": 0}}, "PBE0-D3(BJ) against ωB97M-V": {"on_each_member's_sign": {"agree": 3, "disagree": 0, "too_close_to_tell": 1}, "on_each_pair's_order": {"agree": 6, "disagree": 0}, "mean_difference": 0.06, "mean_absolute_difference_as_percent_of_the_mean_size": 11.3, "mean_absolute_difference_in_changes_between_members_as_percent_of_their_mean_size": 10.0}, "r²SCAN-D4 against ωB97M-V": {"on_each_member's_sign": {"agree": 2, "disagree": 0, "too_close_to_tell": 2}, "on_each_pair's_order": {"agree": 6, "disagree": 0}, "mean_difference": 0.0875, "mean_absolute_difference_as_percent_of_the_mean_size": 21.2, "mean_absolute_difference_in_changes_between_members_as_percent_of_their_mean_size": 18.4}, "B2GP-PLYP-D3(BJ) against ωB97M-V": {"on_each_member's_sign": {"agree": 2, "disagree": 0, "too_close_to_tell": 2}, "on_each_pair's_order": {"agree": 6, "disagree": 0}, "mean_difference": 0.143, "mean_absolute_difference_as_percent_of_the_mean_size": 24.7, "mean_absolute_difference_in_changes_between_members_as_percent_of_their_mean_size": 11.2}, "CCSD(T) against ωB97M-V": {"on_each_member's_sign": {"agree": 2, "disagree": 0}, "on_each_pair's_order": {"agree": 1, "disagree": 0}, "mean_difference": -0.02, "mean_absolute_difference_as_percent_of_the_mean_size": 4.0, "mean_absolute_difference_in_changes_between_members_as_percent_of_their_mean_size": 8.6}}}, {"quantity": "the threshold at 0 K of dissociative ionisation, in eV", "methods_and_checks": ["A threshold is the least energy that an electron has to bring for the parts at rest, with no barrier or resonance calculated, and a negative one means that the step gives out energy. Single points in PySCF, in a triple-zeta basis with diffuse functions (quadruple zeta for CCSD(T)), on ωB97X-D3(BJ) structures, with a shared spin–orbit shift and, unless the value is vertical, zero-point energy. A member may never have been made. Each ion has the lowest form that any start reached. Other isomers weren't searched for, and may lie lower. The check that follows covers only the members that are marked as within it. On 16 measured thresholds of dissociative ionisation (of halomethanes, three hydrides and three carbonyls), ωB97M-V is off by a mean of 0.25 eV (2.1%), which passes the limit of 3% that was set beforehand, as do its trends."], "members": [{"member": "e⁻ + MoCl(PMe3) → Mo(PMe3)⁺ + Cl + 2 e⁻", "ωB97M-V": 9.92, "PBE0-D3(BJ)": 9.9, "r²SCAN-D4": 10.01, "B2GP-PLYP-D3(BJ)": 9.9, "CCSD(T)": 9.99}, {"member": "e⁻ + MoCl2(PMe3) → MoCl(PMe3)⁺ + Cl + 2 e⁻", "ωB97M-V": 10.54, "PBE0-D3(BJ)": 10.45, "r²SCAN-D4": 10.49, "B2GP-PLYP-D3(BJ)": 10.49, "CCSD(T)": 10.57}, {"member": "e⁻ + MoCl3(PMe3) → MoCl2(PMe3)⁺ + Cl + 2 e⁻", "note": "The doublet of MoCl3(PMe3) lies too close to its quartet to be sure of its spin.", "ωB97M-V": 10.5, "PBE0-D3(BJ)": 10.4, "r²SCAN-D4": 10.42, "B2GP-PLYP-D3(BJ)": 10.44}, {"member": "e⁻ + MoCl4(PMe3) → MoCl3(PMe3)⁺ + Cl + 2 e⁻", "ωB97M-V": 9.95, "PBE0-D3(BJ)": 9.87, "r²SCAN-D4": 9.88, "B2GP-PLYP-D3(BJ)": 9.88}], "agreement": {"margin": 0.05, "all methods": {"on_each_member's_sign": {"agree": 4, "disagree": 0}, "on_each_pair's_order": {"agree": 4, "disagree": 0, "too_close_to_tell": 2}}, "PBE0-D3(BJ) against ωB97M-V": {"on_each_member's_sign": {"agree": 4, "disagree": 0}, "on_each_pair's_order": {"agree": 4, "disagree": 0, "too_close_to_tell": 2}, "mean_difference": -0.0725, "mean_absolute_difference_as_percent_of_the_mean_size": 0.7, "mean_absolute_difference_in_changes_between_members_as_percent_of_their_mean_size": 10.4}, "r²SCAN-D4 against ωB97M-V": {"on_each_member's_sign": {"agree": 4, "disagree": 0}, "on_each_pair's_order": {"agree": 4, "disagree": 0, "too_close_to_tell": 2}, "mean_difference": -0.0275, "mean_absolute_difference_as_percent_of_the_mean_size": 0.7, "mean_absolute_difference_in_changes_between_members_as_percent_of_their_mean_size": 22.0}, "B2GP-PLYP-D3(BJ) against ωB97M-V": {"on_each_member's_sign": {"agree": 4, "disagree": 0}, "on_each_pair's_order": {"agree": 4, "disagree": 0, "too_close_to_tell": 2}, "mean_difference": -0.05, "mean_absolute_difference_as_percent_of_the_mean_size": 0.5, "mean_absolute_difference_in_changes_between_members_as_percent_of_their_mean_size": 6.6}, "CCSD(T) against ωB97M-V": {"on_each_member's_sign": {"agree": 2, "disagree": 0}, "on_each_pair's_order": {"agree": 1, "disagree": 0}, "mean_difference": 0.05, "mean_absolute_difference_as_percent_of_the_mean_size": 0.5, "mean_absolute_difference_in_changes_between_members_as_percent_of_their_mean_size": 6.5}}}, {"quantity": "the threshold at 0 K of dissociative attachment, with the electron on what remains, in eV", "methods_and_checks": ["A threshold is the least energy that an electron has to bring for the parts at rest, with no barrier or resonance calculated, and a negative one means that the step gives out energy. Single points in PySCF, in a triple-zeta basis with diffuse functions (quadruple zeta for CCSD(T)), on ωB97X-D3(BJ) structures, with a shared spin–orbit shift and, unless the value is vertical, zero-point energy. A member may never have been made. Each ion has the lowest form that any start reached. Other isomers weren't searched for, and may lie lower. Thresholds of attachment aren't checked against measurements."], "members": [{"member": "e⁻ + MoCl(PMe3) → Mo(PMe3)⁻ (as loosely held pieces) + Cl", "note": "Mo(PMe3)⁻ has 1 stretched or broken Mo–P bond (5.03 Å). Without the long bond, its pieces are Mo (Hirshfeld charge -0.84) and C3H9P (Hirshfeld charge -0.16). So this value isn't comparable with an intact ion's.", "ωB97M-V": 4.61, "PBE0-D3(BJ)": 4.9, "r²SCAN-D4": 4.94, "B2GP-PLYP-D3(BJ)": 4.85, "CCSD(T)": 4.54}, {"member": "e⁻ + MoCl2(PMe3) → MoCl(PMe3)⁻ + Cl", "note": "In the reference determinant of B2GP-PLYP-D3(BJ), MoCl(PMe3)⁻ is a mixture of spins (⟨S²⟩ is 6.79, against 6.00 for a pure quintet), which makes B2GP-PLYP-D3(BJ) less sure. In B2GP-PLYP-D3(BJ), MoCl(PMe3)⁻ slid away from the electronic state that it started in.", "ωB97M-V": 3.65, "PBE0-D3(BJ)": 3.79, "r²SCAN-D4": 3.8, "B2GP-PLYP-D3(BJ)": 3.94, "CCSD(T)": 3.52}, {"member": "e⁻ + MoCl3(PMe3) → MoCl2(PMe3)⁻ + Cl", "note": "The methods disagree on the spin of MoCl2(PMe3)⁻: the quartet is lower in B2GP-PLYP-D3(BJ), by up to 0.13 eV. The relaxed MoCl2(PMe3)⁻ is taken as the sextet in every method. The doublet of MoCl3(PMe3) lies too close to its quartet to be sure of its spin.", "ωB97M-V": 2.72, "PBE0-D3(BJ)": 2.79, "r²SCAN-D4": 2.86, "B2GP-PLYP-D3(BJ)": 2.87}, {"member": "e⁻ + MoCl4(PMe3) → MoCl3(PMe3)⁻ + Cl", "ωB97M-V": 1.04, "PBE0-D3(BJ)": 1.28, "r²SCAN-D4": 1.5, "B2GP-PLYP-D3(BJ)": 1.38}], "agreement": {"margin": 0.05, "all methods": {"on_each_member's_sign": {"agree": 4, "disagree": 0}, "on_each_pair's_order": {"agree": 6, "disagree": 0}}, "PBE0-D3(BJ) against ωB97M-V": {"on_each_member's_sign": {"agree": 4, "disagree": 0}, "on_each_pair's_order": {"agree": 6, "disagree": 0}, "mean_difference": 0.185, "mean_absolute_difference_as_percent_of_the_mean_size": 6.2, "mean_absolute_difference_in_changes_between_members_as_percent_of_their_mean_size": 6.5}, "r²SCAN-D4 against ωB97M-V": {"on_each_member's_sign": {"agree": 4, "disagree": 0}, "on_each_pair's_order": {"agree": 6, "disagree": 0}, "mean_difference": 0.27, "mean_absolute_difference_as_percent_of_the_mean_size": 9.0, "mean_absolute_difference_in_changes_between_members_as_percent_of_their_mean_size": 9.8}, "B2GP-PLYP-D3(BJ) against ωB97M-V": {"on_each_member's_sign": {"agree": 4, "disagree": 0}, "on_each_pair's_order": {"agree": 6, "disagree": 0}, "mean_difference": 0.255, "mean_absolute_difference_as_percent_of_the_mean_size": 8.5, "mean_absolute_difference_in_changes_between_members_as_percent_of_their_mean_size": 5.3}, "CCSD(T) against ωB97M-V": {"on_each_member's_sign": {"agree": 2, "disagree": 0}, "on_each_pair's_order": {"agree": 1, "disagree": 0}, "mean_difference": -0.1, "mean_absolute_difference_as_percent_of_the_mean_size": 2.4, "mean_absolute_difference_in_changes_between_members_as_percent_of_their_mean_size": 6.2}}}]}